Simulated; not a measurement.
{"formula": "PdSeO3", "space_group": "Pnma", "property": "band gap", "method": {"name": "HSE06, without phonons or spin–orbit coupling, but for the values that name the coupling", "program": "dft", "known_error": "We have no test on such crystals, and in our tests on nine compounds of Pd, Pt or Ir without moments, none an oxide, fluoride or chloride, HSE06 missed the measured gap by 0.3 eV on average, either way."}, "notes": ["If this gap lies between the filled and the empty d levels of Pd, excitations within that shell can absorb light far below it.", "Coordinates of k are in the reciprocal axes of the conventional cell."], "structure": {"cell": {"a": 6.716, "b": 7.009, "c": 5.904}, "sites": [["Pd", "4a", 0, 0, 0], ["Se", "4c", 0.0665, 0.25, 0.4632], ["O", "4c", 0.0756, 0.25, 0.154], ["O", "8d", 0.2081, 0.0571, 0.5177]], "relaxed_in": "r²SCAN", "starting_structure": "a calculated one from the Alexandria database"}, "values": {"band_gap_eV": 2.83, "gap_type": "indirect", "valence_top_at": "zone-boundary point k = (0.5, 0, 0.5)", "conduction_bottom_at": "Γ", "least_direct_gap_eV": 3.15, "least_direct_gap_at": "Γ", "band_gap_with_spin_orbit_eV": 2.8}, "measured": ["Measured on PdSeO3 (P21/m): optical gap 2.71 eV (nanostructure, 2 layers, UV-vis absorption)."], "ground_state": {"method": "r²SCAN", "program": "dft", "energy_above_hull_meV_per_atom": 20, "band_gap_eV": 1.37, "magnetic_order": "none"}, "notes_on_the_results": {"notes": ["The gap with spin–orbit coupling is HSE06's, less the 0.03 eV that the coupling takes from the gap in r²SCAN on this structure.", "The remaining notes are on the crystal's structure and ground state.", "The crystal lies 20 meV per atom above another structure of this formula, a measured one (COD 4333283) in space group P2_1/m."]}, "run_times": {"this_property": ["HSE06 single point with band energies (20 atoms, 54 k-points, bands at 6 k-points): 27 s on 16 vCPUs (AMD EPYC).", "r²SCAN+SOC single point with band energies (20 atoms, 36 k-points, with a search for the band edges over many further k-points): 16 s on 16 vCPUs (AMD EPYC).", "Together these used 11 vCPU-minutes.", "Of these, the runs added for a study of the band edges with spin–orbit coupling (methods run: r²SCAN+SOC) used 4.3 vCPU-minutes.", "A calculation may also rest on runs that weren't added for it."]}}